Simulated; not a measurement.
{"film": "amorphous GeSe", "guest": "Re", "charge": "+1", "method": "Plane-wave PAW DFT in our DFT code, at Γ, in fixed periodic cells with one added atom of the guest. Many starts were proposed by a learned potential, and r²SCAN found every structure here, with a cutoff of 330 eV, coarse grids and a held total spin. Energies are single points at those structures, with a free spin and the program's search for lower electronic states, in r²SCAN, r²SCAN+rVV10 and PBEsol at 570 eV, and in HSE06 and DD-PBE0 at 510 eV. (The cutoffs are smooth, and the program's warnings quote their upper ends, 10% higher.) Another method may prefer another site, spin or path than r²SCAN's. DD-PBE0 is PBE0 with 1/ε∞ of exact exchange, here 0.11. A full shell with a wide gap was tested for a magnetic state only in r²SCAN. There is no spin–orbit coupling, and no thermal or zero-point term. A cell's highest filled and lowest empty Kohn–Sham levels are given where they lie at the guest, shifted for its images, which can put them outside the gap.", "cells": "The film is modelled by 6 periodic cells, with no surface, which were chosen from 10 for a low energy and a wide gap. First a learned NEP potential quenched them from the melt at a median rate of about 0.5 K/ps under 0.3 GPa, and the learned PET-MAD-S 1.6 annealed those. r²SCAN, in an earlier build of our DFT code, then aged each by keeping whichever of over 100 local disturbances lowered it, and r²SCAN+rVV10 relaxed it to zero stress. This record uses 2 of them.", "check_against_measurements": "This film and charge haven't been checked. In the method's main check, which it missed, singly charged ions' barriers in SiO₂ and As₂Se₃ were about a quarter too low. Six looser comparisons were from 56% too low to 31% too high, and four disputed or doubtful measurements were missed by factors of 2 to 9.", "known_errors": "Cells' barriers scatter by a median 21% of their mean. A missed chain leaves a barrier too high, and a missed site too low. Searched twice as hard from another seed, 11 barriers under 2.8 eV moved by a mean of 7% (37% at worst). Higher ones are usually too high: 11 moved by a mean of 12% (39% at worst), mostly downwards. The RPA, at r²SCAN's structures, differed from 113 full shells' barriers by a mean of 4%, and VASP's r²SCAN from 14 barriers by 1%. In cells four times as large, 9 barriers at charge +1 moved by a mean of 1.4%, and 3 other saddles weren't found again. Real films have rarer and deeper traps, and other defects, than a few small cells do.", "film_alone": {"atoms_in_a_cell": {"Ge": 52, "Se": 52}, "density_g_per_cm3": 4.72, "r²SCAN_permittivity_at_Γ_as_a_median_of_three_cells": {"static": 15.19, "optical": 8.98}, "gap_at_Γ_eV": {"r²SCAN": 0.98, "r²SCAN+rVV10": 0.97, "PBEsol": 0.78, "HSE06": 1.33, "DD-PBE0": 1.3}}, "definitions": "A cell's barrier is the highest top on the lowest chain of hops found that takes the guest from its lowest site to a site at least 10 Å away, and counts from the lowest site. The search, in r²SCAN, pulled the guest from the low sites in many directions, ran elastic bands between some of them, converged the saddles that mattered, and relaxed to both sides of each. The other methods were run only at the first site and r²SCAN's one or two highest tops, so they can miss their own highest. It's that atom's own barrier, with no field and no other defect. The charge is the whole cell's, and the barrier has no correction for its images. The film's strain energy is that of its atoms as they stand, with the guest taken away, over the untouched film. Its lasting change compares the last site with the first, each emptied and relaxed. Two of the film's atoms count as bonded up to 0.33 Å over their covalent radii's sum, unless both are Si, Ge, B or P and they share two or more N, O or C neighbours. A bond is listed as broken or made only if their distance also changes by over 0.5 Å, and a metal's contacts with metals, Si or Ge aren't listed.", "this_charge's_mean_energy_over_the_stablest_at_mid-gap_eV": {"r²SCAN": 0.0, "HSE06": 0.0}, "mean_barrier_eV": {"r²SCAN": 2.87, "r²SCAN+rVV10": 2.86, "PBEsol": 2.55, "HSE06": 3.12, "DD-PBE0": 2.77}, "methods_spread_percent_of_r²SCAN's": 20, "methods_agree_on_the_cells'_order": true, "rates": {"about": "log₁₀ of the rate a second of such a move, from each method's mean barrier, with an assumed prefactor of 10¹³ a second, no field, and the film and the charge unchanged. An error of 0.2 eV is 1.5 powers of ten at 400 °C.", "100 °C": {"r²SCAN": -25.8, "r²SCAN+rVV10": -25.6, "PBEsol": -21.4, "HSE06": -29.1, "DD-PBE0": -24.4, "r²SCAN's_slowest_and_fastest_cells": [-32.5, -19.0]}, "400 °C": {"r²SCAN": -8.5, "r²SCAN+rVV10": -8.4, "PBEsol": -6.1, "HSE06": -10.4, "DD-PBE0": -7.7, "r²SCAN's_slowest_and_fastest_cells": [-12.2, -4.7]}}, "by_cell": {"cell 1": {"search": "379 pulls (160 of them drawing together atoms of the film that had lost a bond) and 18 bands met 321 sites and 24 converged saddles, in 24,409 force calls, of which the last 3,944 gained little or nothing.", "barrier_eV": {"r²SCAN": 2.37, "r²SCAN+rVV10": 2.32, "PBEsol": 1.92, "HSE06": 2.51, "DD-PBE0": 2.16}, "r²SCAN": {"lowest_site": {"film's_bonds_changed": {"broken": {"Ge–Ge": 1}}, "neighbours_Å": "Ge 2.32, Ge 2.46, Ge 2.48, Se 2.53, Se 2.54, Se 2.55", "guest's_Bader_charge_e": 0.28, "cell's_moment_μB": 0, "highest_filled_level": {"over_the_film's_valence_edge_eV": -0.13, "share_on_the_guest": 0.35}, "film's_strain_energy_eV": 1.23, "atoms_within_3.6_Å_of_the_guest_xyz": "Ge -1.10 2.04 0.13; Ge -1.92 -1.50 0.37; Ge 2.01 1.44 0.17; Se 0.19 -0.02 -2.52; Se 1.33 -2.15 -0.21; Se 0.16 0.09 2.55; Ge -0.30 2.47 -2.59"}, "highest_top": {"distance_from_the_lowest_site_Å": 8.7, "film's_bonds_changed_since_then": {"broken": {"Ge–Se": 3}, "made": {"Ge–Se": 2, "Ge–Ge": 1}}, "neighbours_Å": "Se 2.41, Ge 2.42, Se 2.50, Ge 2.52, Se 2.60, Ge 2.61", "guest's_Bader_charge_e": 0.29, "cell's_moment_μB": 0.0, "guest's_Hirshfeld_moment_μB": 0.09, "highest_filled_level": {"over_the_film's_valence_edge_eV": 0.23, "share_on_the_guest": 0.27}, "film's_strain_energy_eV": 3.28, "atoms_within_3.6_Å_of_the_guest_xyz": "Se -0.31 -2.38 -0.06; Ge 2.12 1.14 -0.10; Se -2.04 1.45 -0.03; Ge 0.26 1.23 2.18; Se -0.26 -0.04 -2.58; Ge -0.18 -1.48 2.14; Ge -0.62 3.01 -1.35; Ge -2.64 0.13 -2.11"}, "hops": [{"top_eV": 2.27, "neighbours_at_the_top_Å": "Se 2.34, Ge 2.39, Ge 2.46, Ge 2.51, Se 2.53", "next_site_eV": 0.86, "neighbours_there_Å": "Ge 2.36, Se 2.39, Se 2.48, Ge 2.49, Ge 2.58, Se 2.78", "guest_moves_Å": 3.3, "film's_largest_move_Å": 1.2, "lesser_sites_passed": 4}, {"top_eV": 1.87, "top_is": "the highest point of a pull or a band, as no saddle converged", "neighbours_at_the_top_Å": "Ge 2.36, Se 2.44, Se 2.52, Ge 2.55, Ge 2.67, Se 2.87, Se 2.92", "next_site_eV": 0.63, "neighbours_there_Å": "Ge 2.48, Se 2.51, Se 2.54, Ge 2.54, Ge 2.57, Se 2.59, Se 2.60", "guest_moves_Å": 1.7, "film's_largest_move_Å": 1.2, "lesser_sites_passed": 2}, {"top_eV": 2.19, "neighbours_at_the_top_Å": "Se 2.39, Se 2.43, Se 2.46, Ge 2.48, Ge 2.50", "next_site_eV": 1.3, "neighbours_there_Å": "Ge 2.44, Ge 2.46, Ge 2.54, Se 2.54, Se 2.60, Ge 2.63, Se 2.74", "guest_moves_Å": 3.5, "film's_largest_move_Å": 1.7, "lesser_sites_passed": 8}, {"top_eV": 1.92, "neighbours_at_the_top_Å": "Ge 2.44, Ge 2.49, Ge 2.51, Ge 2.55, Se 2.60, Se 2.61", "next_site_eV": 0.85, "neighbours_there_Å": "Ge 2.50, Se 2.54, Ge 2.56, Se 2.57, Ge 2.58, Ge 2.61, Se 2.66", "guest_moves_Å": 0.6, "film's_largest_move_Å": 1.1, "lesser_sites_passed": 1}, {"top_eV": 2.37, "neighbours_at_the_top_Å": "Se 2.41, Ge 2.42, Se 2.50, Ge 2.52, Se 2.60, Ge 2.61", "next_site_eV": 1.14, "neighbours_there_Å": "Ge 2.36, Se 2.40, Ge 2.45, Ge 2.47, Se 2.62, Se 2.75", "guest_moves_Å": 1.4, "film's_largest_move_Å": 2.4, "lesser_sites_passed": 7}, {"top_eV": 2.06, "neighbours_at_the_top_Å": "Ge 2.36, Se 2.39, Ge 2.41, Ge 2.57, Se 2.64, Se 3.21", "next_site_eV": 1.86, "neighbours_there_Å": "Ge 2.39, Ge 2.44, Se 2.44, Ge 2.55, Se 2.63, Se 2.72", "guest_moves_Å": 1.0, "film's_largest_move_Å": 0.7}], "film's_bonds_changed_at_the_end": {"broken": {"Ge–Se": 6, "Ge–Ge": 1}, "made": {"Ge–Ge": 2, "Ge–Se": 6}}, "lasting_change_in_the_film_eV": 1.19}}, "cell 2": {"search": "6 paths that a learned potential proposed, 180 pulls (69 of them drawing together atoms of the film that had lost a bond) and 12 bands met 242 sites and 24 converged saddles, in 16,058 force calls, of which the last 7,904 gained little or nothing.", "barrier_eV": {"r²SCAN": 3.37, "r²SCAN+rVV10": 3.39, "PBEsol": 3.17, "HSE06": 3.73, "DD-PBE0": 3.37}, "r²SCAN": {"lowest_site": {"film's_bonds_changed": {"broken": {"Ge–Se": 2}, "made": {"Ge–Se": 1, "Ge–Ge": 1}}, "neighbours_Å": "Ge 2.37, Ge 2.52, Se 2.55, Ge 2.56, Se 2.57, Se 2.57, Ge 2.65", "guest's_Bader_charge_e": 0.34, "cell's_moment_μB": 0, "film's_strain_energy_eV": 2.61, "atoms_within_3.6_Å_of_the_guest_xyz": "Ge 1.55 1.22 -1.33; Ge -0.52 -0.59 -2.40; Se -2.54 -0.16 -0.16; Ge -0.71 2.45 0.18; Se 2.28 -1.12 0.37; Se -0.10 0.11 2.57; Ge -0.35 -2.51 0.78; Ge 2.13 -0.69 2.68"}, "highest_top": {"distance_from_the_lowest_site_Å": 8.3, "film's_bonds_changed_since_then": {"broken": {"Ge–Ge": 4, "Ge–Se": 6}, "made": {"Ge–Se": 10, "Ge–Ge": 4}}, "neighbours_Å": "Ge 2.39, Ge 2.48, Se 2.52, Se 2.60, Ge 2.63, Se 2.70, Se 2.78", "guest's_Bader_charge_e": 0.27, "cell's_moment_μB": 0, "film's_strain_energy_eV": 2.44, "atoms_within_3.6_Å_of_the_guest_xyz": "Ge -0.46 -1.51 1.79; Ge -2.08 0.78 1.11; Se 1.54 1.99 0.16; Se -1.54 1.79 -1.11; Ge -0.48 -0.60 -2.52; Se -0.50 -2.61 -0.48; Se 2.01 -1.04 1.61; Ge 1.90 1.22 2.43"}, "hops": [{"top_eV": 2.62, "top_is": "the highest point of a pull or a band, as no saddle converged", "neighbours_at_the_top_Å": "Ge 2.37, Se 2.40, Se 2.52, Ge 2.56, Ge 2.58, Se 2.68, Ge 2.83", "next_site_eV": 0.87, "neighbours_there_Å": "Se 2.42, Ge 2.48, Se 2.51, Ge 2.55, Ge 2.59, Se 2.60, Ge 2.60", "guest_moves_Å": 0.8, "film's_largest_move_Å": 1.3}, {"top_eV": 2.31, "top_is": "the highest point of a pull or a band, as no saddle converged", "neighbours_at_the_top_Å": "Se 2.44, Ge 2.48, Ge 2.51, Ge 2.56, Se 2.57, Ge 2.61, Se 3.07, Ge 3.07", "next_site_eV": 0.8, "neighbours_there_Å": "Ge 2.43, Se 2.43, Ge 2.48, Se 2.49, Ge 2.54, Se 2.63, Ge 2.75", "guest_moves_Å": 1.3, "film's_largest_move_Å": 1.9, "lesser_sites_passed": 2}, {"top_eV": 2.88, "top_is": "the highest point of a pull or a band, as no saddle converged", "neighbours_at_the_top_Å": "Ge 2.49, Ge 2.52, Se 2.52, Se 2.54, Se 2.61, Se 2.70, Ge 2.74, Ge 2.97", "next_site_eV": 1.3, "neighbours_there_Å": "Ge 2.47, Ge 2.51, Se 2.53, Se 2.61, Se 2.66, Se 2.67, Ge 2.71, Ge 2.79", "guest_moves_Å": 3.3, "film's_largest_move_Å": 1.9, "lesser_sites_passed": 1}, {"top_eV": 3.16, "top_is": "the highest point of a pull or a band, as no saddle converged", "neighbours_at_the_top_Å": "Se 2.36, Se 2.53, Ge 2.53, Ge 2.54, Ge 2.62, Se 2.72, Ge 3.09, Se 3.10", "next_site_eV": 2.03, "neighbours_there_Å": "Se 2.39, Ge 2.45, Ge 2.47, Se 2.54, Se 2.56, Se 2.61, Ge 3.02", "guest_moves_Å": 1.4, "film's_largest_move_Å": 1.4}, {"top_eV": 3.3, "neighbours_at_the_top_Å": "Se 2.38, Ge 2.47, Ge 2.51, Se 2.52, Se 2.55, Ge 2.77", "next_site_eV": 1.95, "neighbours_there_Å": "Se 2.40, Ge 2.51, Ge 2.51, Ge 2.62, Se 2.64, Se 2.66, Se 2.69", "guest_moves_Å": 2.0, "film's_largest_move_Å": 1.3, "lesser_sites_passed": 2}, {"top_eV": 3.37, "neighbours_at_the_top_Å": "Ge 2.39, Ge 2.48, Se 2.52, Se 2.60, Ge 2.63, Se 2.70, Se 2.78", "next_site_eV": 1.4, "neighbours_there_Å": "Ge 2.37, Ge 2.51, Ge 2.51, Se 2.52, Se 2.58, Se 2.77", "guest_moves_Å": 3.9, "film's_largest_move_Å": 1.9, "lesser_sites_passed": 6}], "film's_bonds_changed_at_the_end": {"broken": {"Ge–Ge": 4, "Ge–Se": 9}, "made": {"Ge–Ge": 5, "Ge–Se": 7}}, "lasting_change_in_the_film_eV": -0.2}}}, "doubts": ["Some of these results are doubtful; see the notes after them."], "notes_on_the_results": {"doubts": ["In cell 1 the guest leaves the film damaged, so a lower way probably exists, which may be a collective one."]}, "run_times": ["further relaxations at one charge, in r²SCAN at the searches' cutoff, in our DFT code, 2 runs (105 atoms): 188 to 196 s each on one H100.", "a stretch of the search for hops, in r²SCAN at the searches' cutoff, in our DFT code, 6 runs (105 atoms): 475 to 1,898 s each on one H100.", "searches for saddles and their ends with a learned potential, and not DFT, 4 runs (105 atoms): 275 to 650 s each on one shared H100.", "bands that could complete a lower chain, in r²SCAN at the searches' cutoff, in our DFT code, 2 runs (105 atoms): 66 to 81 s each on one H100.", "single points in r²SCAN, with the search for lower states, in our DFT code, 8 runs (104 to 105 atoms): 428 to 5,691 s each on 8 vCPUs (AMD EPYC 9755).", "single points in r²SCAN, then r²SCAN+rVV10, then PBEsol, with the search for lower states, in our DFT code, 6 runs (105 atoms): 866 to 3,896 s each on 8 vCPUs (AMD EPYC 9755).", "single points in HSE06, then DD-PBE0, with the search for lower states, in our DFT code, 6 runs (105 atoms): 47 to 118 s each on one H100.", "relaxations of the film with the guest taken out, in r²SCAN at the searches' cutoff, in our DFT code, 2 runs (104 atoms): 538 to 1,028 s each on 4 vCPUs (AMD EPYC 9755).", "saddles from proposed paths, in r²SCAN at the searches' cutoff, in our DFT code (105 atoms): 304 s on one H100."]}